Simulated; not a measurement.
{"formula": "GaSe", "space_group": "C2/m", "property": "refractive index and optical absorption", "method": {"name": "r²SCAN+rVV10 by independent particles, moved to HSE06's gap, without excitons, local fields, phonons or spin–orbit coupling", "program": "dft", "known_error": "In our tests on 54 crystals with direct gaps over 1.2 eV, it missed the refractive index measured below the gap by 3% on average, while Abbe numbers were about a quarter too high, and absorption near the edge was often only half the measured."}, "notes": ["Local fields would lower the index and the absorption most for light polarised perpendicular to its layers. In our tests on four layered semiconductors, that index less the one within the layers was 0.2 to 0.6 too high, so a large birefringence may be half the real one, and a small one many times too small or of the wrong sign.", "The onsets share the error of HSE06's gap. In our tests on 150 semiconductors to which it gave 1 to 4 eV, HSE06 missed the measured gap by 0.3 eV on average, and was up to about 1 eV too narrow in ionic ones.", "Coordinates of k are in the reciprocal axes of the conventional cell.", "The remaining notes are on the crystal's structure and ground state.", "The gap in r²SCAN+rVV10 is typically 20 to 30% too narrow, by our tests."], "structure": {"cell": {"a": 16.601, "b": 3.757, "c": 9.818, "beta": 104.74}, "sites": [["Ga", "4i", 0.0665, 0, 0.0876], ["Ga", "4i", 0.2539, 0, 0.699], ["Ga", "4i", 0.3623, 0, 0.5754], ["Se", "4i", 0.0441, 0, 0.3296], ["Se", "4i", 0.3438, 0, 0.3202], ["Se", "4i", 0.3423, 0, 0.9418]], "relaxed_in": "r²SCAN+rVV10", "starting_structure": "a calculated one from the Alexandria database"}, "values": {"refractive_index_at_long_wavelengths": 2.69, "electronic_permittivity": 7.22, "refractive_index_at_589_nm": 2.94, "refractive_index_at_589_nm_by_polarisation": {"along b": 2.88, "along c": 2.92, "perpendicular to the bc plane": 3.01}, "birefringence_at_long_wavelengths": 0.069, "birefringence_at_589_nm": 0.125, "abbe_number": null, "onset_of_direct_absorption_at_1_per_μm_eV": 2.33, "onset_above_band_gap_eV": 0.18, "onset_of_direct_absorption_at_10_per_μm_eV": 3.23, "direct_absorption_at_589_nm_per_μm": 0, "efficiency_of_an_ideal_solar_cell_0.5_μm_thick_by_direct_absorption_percent": 14.7}, "measured": ["Measured on GaSe (phase not stated): electronic permittivity 6.55.", "Measured on GaSe (phase not stated): electronic permittivity 7.443 (high frequency).", "Measured on GaSe (phase not stated): electronic permittivity 7 (single crystal, optical dielectric constant).", "Measured on GaSe (phase not stated): refractive index 2.6 (mid-infrared).", "Measured on GaSe (phase not stated): refractive index 2.97 (single crystal, at 632.8 nm, in the basal plane).", "Measured on GaSe (phase not stated): refractive index 2.54 (single crystal, at 1152.3 nm, along c).", "Measured on GaSe (phase not stated): refractive index 2.94 (at 589 nm).", "Measured on GaSe (phase not stated): refractive index 2.83 (single crystal, at 5300 nm, in the basal plane, 293 K).", "Measured on GaSe (phase not stated): refractive index 2.44 (single crystal, at 10600 nm, along c, 293 K).", "Measured on GaSe (phase not stated): refractive index 2.75 (single crystal, at 1547 nm).", "Measured on GaSe (phase not stated): refractive index 2.81 (single crystal, at 10600 nm, in the basal plane, 293 K).", "Measured on GaSe (phase not stated): refractive index 2.74 (single crystal, at 632.8 nm, along c).", "Measured on GaSe (phase not stated): size of the birefringence 0.35 (single crystal, approximate).", "Measured on GaSe (hexagonal, P-6m2): size of the birefringence 0.34 (approximate)."], "ground_state": {"method": "r²SCAN+rVV10", "program": "dft", "energy_above_hull_meV_per_atom": 17, "magnetic_order": "none"}, "notes_on_the_results": {"notes": ["Every transition is moved up by 0.45 eV, which makes the least direct gap 2.16 eV, as in HSE06. That is also its band gap.", "The transition across r²SCAN+rVV10's least direct gap, at the zone-boundary point k = (1, 0, −0.5), is allowed: its Kane energy 2|p|²/m is 1.87 eV, as a mean over polarisations.", "Some polarisation reaches 1 per μm at 2.18 eV, and at 3.04 eV all of them do, a spread of 0.86 eV. The first polarisation lies at 12° from a and the last along b, 90° apart.", "Up to 9 eV, the mean ε₂, smoothed, has a peak of 14 at 5.8 eV.", "The mean index rises by 0.2132 from 656 to 486 nm, for an Abbe number of 9.1, which doesn't count, since the crystal absorbs at or near those wavelengths.", "Sunlight (AM1.5G) offers 11.4 mA/cm² above the band gap of 2.16 eV, of which a film 500 nm thick on a mirror, with no reflection at its front, absorbs 8.7. With only the radiative loss of a perfect absorber with that gap, a film's efficiency would be 14.7%.", "The remaining notes are on the crystal's structure and ground state.", "The crystal lies 17 meV per atom above another structure of this formula, a measured one (COD 2105478) in space group P-6m2."]}, "run_times": {"this_property": ["HSE06 single point with band energies (12 atoms, 36 k-points, bands at 4 k-points): 35 s on 16 vCPUs (AMD EPYC).", "r²SCAN+rVV10 single point with independent-particle optics, 2 runs (12 atoms, 60 k-points): 57 s (1 k-point for the optics, 22 empty bands) and 23 min (55 empty bands) on 4 vCPUs (AMD EPYC).", "Together these used 1.7 vCPU-hours."]}}